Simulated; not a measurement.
{"what": "The passage of one Mo atom through monolayer 1H-MoS₂ with Re in place of one Mo.", "series": ["Metals through monolayer 1H-MoS₂ with Re in place of one Mo (the metal changes)", "Mo through openings in monolayer 1H-MoS₂ (the opening changes)"], "method": "Plane-wave PAW DFT in our DFT code, with a smooth cutoff about 450 eV, Gaussian smearing of 0.01 eV, a dipole correction and a search for lower electronic states at each minimum and top. Structures, and every value that names no other method, are from r²SCAN+rVV10 on Γ alone, at its own lattice constant. The values of HSE06+rVV10, rev-vdW-DF2, RPBE are single points at those structures, and not their own minima or saddles. HSE06's rVV10 has our DFT code's own fitted damping. RPBE has no dispersion. Each value under energies includes the change that r²SCAN+rVV10 gave on a Γ-centred 3×3 k-mesh. The periodic cell is neutral, with one guest, and the sheet free-standing, with no substrate, metal film or field. Energies are static, with no zero-point or thermal terms, and with collinear spin and no spin–orbit coupling.", "search": "The learned potential PET-MAD-S 1.6 proposed the structures: it dropped the atom on up to ten spots of each face (or of one, where they're alike) and put it at 16 random places in the sheet, all within 2.4 Å of the defect's middle, and relaxed 10 ways through, of which 3 had their minima relaxed in DFT. The minima and tops given here were then relaxed in r²SCAN+rVV10, with every atom free and the cell fixed, the tops by a climbing elastic band. The atom was also dropped into the widest channel in r²SCAN+rVV10 itself. The path is the lowest over all those hops, which may be joined through copies by symmetry. Hops that looked far lower than the highest weren't climbed. No path was tried on which the atom stays behind in place of one of the sheet's, so a lower route may exist.", "lab_check": "The barriers are unchecked, as we found no measured one for a metal's passage through a known opening. Against related measurements, mostly on supported sheets or bulk crystals, r²SCAN+rVV10 missed two of our marks. Taking a top under the free atom's energy plus 0.3 eV as passable, it gave 4 of 5 reported outcomes (3 of them inferred with DFT's help), but not the only one that was blocked, Au at bilayer silica. For K on graphene it gave a binding 46% (0.46 eV) stronger, and a height just over 7% lower, than those on graphite, against marks of 25% and 7%. It met our marks on 6 bond lengths in graphene's holes (1.2% off on average; 4 are EXAFS fits of N-doped carbon powders) and on adatoms' sites and magnetism (5 of 6 right, but not Co's site).", "known_errors": "The search can miss a lower path or minimum. A second one, with other random starts and twice the effort, moved 5 of 58 random cases' barriers by over 0.1 eV: one down by 0.4 eV (53%), and four up by 8 to 14%. Another learned potential led DFT to a barrier over 0.1 eV lower in 2 of 27 (by 4 to 5%), and to such a deeper minimum in 1 of 28 (by 7% of its binding). Cells about twice as large moved 10 barriers by 0.05 eV on average (1.5% of their mean, but 45% of the smallest), and their binding energies by up to 7%, though the cases that depend most on the k-mesh weren't among them. In 4 cases VASP, on the same structures, differed by up to 0.02 eV in the barrier (at most 8%) and up to 0.13 eV in the binding energy (29% of that one).", "definitions": "A minimum counts if the guest has pulled none of the sheet's atoms from its place and lies within 3.2 Å of the defect's axis, or else only where no other was found. A landing is the lowest such one that an atom dropped from that side relaxed into, which can lie within the sheet, or at which the proposed paths stopped at over 2.1 Å from the middle on that side, if the way from there has the same top. A barrier is the path's top over that landing, so it leaves out the energy to get away again afterwards. The binding energy is the free atom's and the empty sheet's, less that of the deepest minimum that counts, which needn't lie on the path. A height is over the sheet's middle plane, as that lies about the atom. The solid metal is bcc Mo.", "empty_sheet": {"cell": "Mo26S54Re1", "unstrained_lattice_constant_A": 3.172, "faces_are_alike": true, "widest_straight_channel_radius_to_the_nuclei_A": 1.83, "cell_moment_muB": {"r²SCAN+rVV10": 1.0, "HSE06+rVV10": 1.0, "rev-vdW-DF2": 1.0, "RPBE": 1.0}, "about_the_moments": "On the finer k-mesh r²SCAN+rVV10 gives the cell 0.78 μB, so these moments, and the splitting of any levels, come partly from the coarser one.", "highest_filled_and_lowest_empty_level_from_the_upper_vacuum_eV": {"r²SCAN+rVV10": [-4.59, -4.41], "HSE06+rVV10": [-4.72, -4.29]}, "about": "This is the lowest form that was found from starts near the plain cut. One whose atoms have hopped to other sites could be lower.", "largest_move_as_the_opening_relaxed_A": 0.03}, "free_atom_moment_muB": {"r²SCAN+rVV10": 6.0, "HSE06+rVV10": 6.0, "rev-vdW-DF2": 6.0, "RPBE": 6.0}, "outcome": "A trap lies on the path, out of which the atom has to climb about 3.0 eV in r²SCAN+rVV10, more than the barrier from above. In r²SCAN+rVV10 the cell's moment is 3 μB at the upper landing and 1 at the top, so the barrier assumes that the spin changes freely on the way.", "energies": {"barrier_from_above_eV": {"r²SCAN+rVV10": 1.62, "HSE06+rVV10": 1.05, "rev-vdW-DF2": 1.48, "RPBE": 1.91}, "binding_energy_eV": {"r²SCAN+rVV10": 2.75, "HSE06+rVV10": 2.7, "rev-vdW-DF2": 3.52, "RPBE": 2.39}, "top_over_the_free_atom_eV": {"r²SCAN+rVV10": -0.16, "HSE06+rVV10": -0.65, "rev-vdW-DF2": -0.99, "RPBE": 0.37}, "top_over_the_deepest_minimum_eV": {"r²SCAN+rVV10": 2.59, "HSE06+rVV10": 2.05, "rev-vdW-DF2": 2.53, "RPBE": 2.75}, "deepest_minimum_over_the_solid_metal_eV": {"r²SCAN+rVV10": 3.24}, "top_over_the_solid_metal_eV": {"r²SCAN+rVV10": 5.83}, "deepest_minimum_over_an_adatom_on_the_perfect_sheet_eV": {"r²SCAN+rVV10": -1.57, "HSE06+rVV10": -1.49, "rev-vdW-DF2": -1.81, "RPBE": -1.57}, "top_over_an_adatom_on_the_perfect_sheet_eV": {"r²SCAN+rVV10": 1.02, "HSE06+rVV10": 0.56, "rev-vdW-DF2": 0.72, "RPBE": 1.19}}, "landing_from_above": {"nearest_neighbours_A": {"S": [2.25, 2.25, 2.31], "Re": [2.73]}, "guest_hirshfeld_moment_muB": 2.14, "guest_bader_charge_e": 0.98, "sheet_bonds_opened": ["Re–S from 2.38 to 2.95 Å", "Re–S from 2.38 to 2.92 Å"], "largest_move_of_a_sheet_atom_A": 0.5, "cell_moment_muB": {"r²SCAN+rVV10": 3.0, "HSE06+rVV10": 3.0, "rev-vdW-DF2": 3.0, "RPBE": 3.0}, "highest_filled_and_lowest_empty_level_from_the_upper_vacuum_eV": {"r²SCAN+rVV10": [-5.01, -4.32], "HSE06+rVV10": [-5.32, -4.07]}}, "top_of_the_path": {"nearest_neighbours_A": {"S": [2.37, 2.39, 2.4, 2.54, 2.58, 2.6], "Mo": [2.46, 2.47], "Re": [2.48]}, "guest_hirshfeld_moment_muB": 0.01, "guest_bader_charge_e": 1.15, "sheet_bonds_opened": ["Mo–Re from 3.18 to 4.69 Å", "Re–S from 2.38 to 3.94 Å", "Re–S from 2.38 to 3.21 Å", "Mo–Re from 3.18 to 4.26 Å", "Mo–Re from 3.18 to 3.91 Å", "Re–S from 2.38 to 3.04 Å"], "sheet_bonds_made": ["Re–S from 3.99 to 2.57 Å"], "largest_move_of_a_sheet_atom_A": 1.35, "cell_moment_muB": {"r²SCAN+rVV10": 1.0, "HSE06+rVV10": 1.0, "rev-vdW-DF2": 1.0, "RPBE": 1.0}, "highest_filled_and_lowest_empty_level_from_the_upper_vacuum_eV": {"r²SCAN+rVV10": [-5.26, -4.76], "HSE06+rVV10": [-5.66, -4.65]}, "energy_of_bending_the_sheet_alone_eV": 7.57}, "lower_minimum_with_an_atom_of_the_sheet_out_of_its_place": {"under_the_deepest_that_counts_eV": 0.43, "from_the_axis_A": 1.62, "nearest_neighbours_A": {"S": [2.12, 2.46, 2.48], "Mo": [2.61, 3.03], "Re": [2.65]}, "sheet_bonds_opened": ["Re–S from 2.38 to 4.40 Å", "Mo–S from 2.41 to 4.39 Å", "Mo–S from 2.41 to 3.94 Å"]}, "structures": {"about": "Cartesian positions in Å, from r²SCAN+rVV10, of the guest and of 24 of the sheet's atoms about its way.", "cell": [[14.276, 8.242, 0.0], [-14.276, 8.242, 0.0], [0.0, 0.0, 17.0]], "empty": ["Mo 3.18 0.01 0.00", "S -3.18 1.84 1.56", "S -3.18 1.84 -1.56", "Re 0.00 0.00 0.00", "S 1.57 -0.91 1.54", "S 1.57 -0.91 -1.54", "Mo -1.60 2.75 0.00", "S 0.00 1.81 1.54", "S 0.00 1.81 -1.54", "S -1.59 4.58 1.56", "S -1.59 4.58 -1.56", "Mo 1.60 2.75 0.00", "S 3.18 1.84 1.56", "S 3.18 1.84 -1.56", "S 1.59 4.58 1.56", "Mo -1.58 -2.76 0.00", "S 0.00 -3.67 1.56", "S 0.00 -3.67 -1.56", "Mo 1.58 -2.76 0.00", "S -4.76 -0.91 1.56", "S -4.76 -0.91 -1.56", "Mo -3.18 0.01 0.00", "S -1.57 -0.91 1.54", "S -1.57 -0.91 -1.54"], "landing_from_above": ["Mo -0.10 0.07 2.67", "Mo 3.21 0.01 -0.03", "S -3.20 1.85 1.62", "S -3.15 1.82 -1.49", "Re 0.08 -0.06 -0.05", "S 1.65 -0.95 1.56", "S 1.62 -0.93 -1.57", "Mo -1.60 2.76 0.08", "S 0.01 2.17 1.88", "S -0.01 1.79 -1.44", "S -1.61 4.64 1.58", "S -1.58 4.54 -1.53", "Mo 1.59 2.76 0.06", "S 3.20 1.82 1.57", "S 3.15 1.85 -1.55", "S 1.61 4.63 1.56", "Mo -1.60 -2.75 0.05", "S 0.02 -3.68 1.56", "S -0.02 -3.65 -1.55", "Mo 1.60 -2.78 -0.03", "S -4.82 -0.93 1.57", "S -4.73 -0.90 -1.54", "Mo -3.19 0.00 0.08", "S -1.87 -1.08 1.86", "S -1.57 -0.89 -1.45"], "top_of_the_path": ["Mo -1.26 0.75 0.08", "Mo 3.27 -0.01 -0.17", "S -3.07 1.83 1.60", "S -3.05 1.82 -1.38", "Re 0.15 -1.11 -0.76", "S 1.50 -0.93 1.12", "S 2.05 -1.15 -1.98", "Mo -1.51 3.20 0.06", "S 0.00 2.03 1.62", "S -0.04 2.00 -1.55", "S -1.55 4.86 1.69", "S -1.58 4.84 -1.59", "Mo 1.62 2.82 -0.01", "S 3.14 1.77 1.49", "S 3.17 1.89 -1.61", "S 1.58 4.64 1.56", "Mo -1.77 -2.84 -0.05", "S 0.07 -3.59 1.44", "S 0.05 -3.52 -1.63", "Mo 1.92 -2.89 -0.12", "S -4.98 -1.03 1.72", "S -5.00 -1.01 -1.54", "Mo -3.55 -0.19 0.10", "S -1.81 -1.04 1.56", "S -2.01 -1.00 -1.67"]}, "run_times": ["relaxation with r²SCAN+rVV10 in our DFT code (3 atoms): 6 s on 8 vCPUs (AMD EPYC).", "starting structures, relaxed by the learned potential PET-MAD-S 1.6 (81 atoms): 41 s on 4 vCPUs (AMD EPYC).", "r²SCAN+rVV10 relaxations in our DFT code, with searches for lower electronic states, 24 runs (81 to 82 atoms): 72 to 1,026 s each on 16 vCPUs (AMD EPYC).", "a search for resting places and paths, by the learned potential PET-MAD-S 1.6 (82 atoms): 2,222 s on 8 vCPUs (AMD EPYC).", "r²SCAN+rVV10 climbing elastic band in our DFT code, with a search for lower electronic states at its top, 14 runs (82 atoms): 1,092 to 2,048 s each on 16 vCPUs (AMD EPYC).", "single points in our DFT code, with searches for lower electronic states, by r²SCAN+rVV10, rev-vdW-DF2, RPBE, 5 runs (1 to 82 atoms): 29 to 624 s each on 16 vCPUs (AMD EPYC).", "HSE06+rVV10 single point in our DFT code, started from r²SCAN+rVV10's, with searches for lower electronic states, 5 runs (1 to 82 atoms): 16 to 49 s each on one H200.", "single points in our DFT code, with searches for lower electronic states, by r²SCAN+rVV10 (81 atoms): 194 s on 16 vCPUs (AMD EPYC).", "r²SCAN+rVV10 relaxation of the solid metal in our DFT code (1 atoms): 9 s on 8 vCPUs (AMD EPYC)."]}